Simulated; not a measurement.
{"formula": "MnNi4Al", "space_group": "C2/m", "property": "magnetic moments under pressure", "method": {"name": "r²SCAN, from cells of slightly less and more volume with the shape and atoms relaxed, at 0 K", "program": "dft", "known_error": "In our tests of r²SCAN on three strongly magnetic metals, the net moment's fall with pressure was within 12% of the measured one in two of them, but three times too small in YFe₂, and in 29 crystals whose d ln m/d ln V was 1 or more, another meta-GGA found no magnetic order in half, and typically differed by a factor of two in the rest."}, "notes": ["The remaining notes are on the crystal's structure and ground state.", "r²SCAN can give a metal moments that are too large, or that the real one lacks, and can choose the wrong order."], "structure": {"cell": {"a": 8.085, "b": 3.413, "c": 5.189, "beta": 108.38}, "sites": [["Mn", "2a", 0, 0, 0], ["Ni", "4i", 0.3321, 0, 0.1661], ["Ni", "4i", 0.3345, 0, 0.6648], ["Al", "2c", 0, 0, 0.5]], "relaxed_in": "r²SCAN", "starting_structure": "a calculated one from the Alexandria database"}, "values": {"log_moment_slope_with_log_volume": 0.9, "hydrostatic_bulk_modulus_GPa": 180}, "ground_state": {"method": "r²SCAN", "program": "dft", "energy_above_hull_meV_per_atom": 88, "magnetic_order": "antiferromagnetic"}, "notes_on_the_results": {"notes": ["With 2% less and more volume (steps of 0.02 in ln V), and the shape and atoms relaxed, in the same magnetic order, the pressure changes by +3.76 and −3.42 GPa, which is a bulk modulus of 180 GPa. Each 1% of volume changes a by 0.37%, b by 0.24% and c by 0.39%, and the angles too.", "The integral of the spin density's size, which is 0.86 μB per atom, changes by −1.80% when squeezed and by +1.81% when stretched, so d ln m/d ln V is 0.90."]}, "run_times": {"this_property": ["r²SCAN relaxation in a fixed cell, 9 runs (12 atoms, 600 k-points, spin-polarised): from 30 s (2 steps) to 69 s (3 steps) on 16 vCPUs (Intel Xeon), summing to 7.1 min."]}}